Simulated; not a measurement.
{"formula": "Ba4Zn2Ga3", "space_group": "C2/m", "property": "electric field gradients and quadrupole couplings", "method": {"name": "r²SCAN", "program": "dft", "known_error": "In our tests on 74 crystals, 83 quadrupole couplings of various elements lay typically 10% from the measured ones, and within 25% four times in five, though small ones can be far off."}, "notes": ["The gradients are for atoms at rest. Vzz is the tensor's principal value of largest size. A coupling is the size of eQVzz/h, for the isotope's tabulated quadrupole moment Q (Stone, IAEA, INDC(NDS)-0833, 2021). A site's number counts its element's sites in the structure's order."], "caution": "Some of these results are doubtful; see the notes after them.", "values": {"sites": {"Ba1": {"Vzz_1e21_V_per_m2": 9.48, "asymmetry": 0.18, "isotope": "137Ba", "quadrupole_coupling_size_MHz": 54.1, "highest_NQR_line_MHz": 27.2}, "Ba2": {"Vzz_1e21_V_per_m2": 8.24, "asymmetry": 0.56, "isotope": "137Ba", "quadrupole_coupling_size_MHz": 47.0, "highest_NQR_line_MHz": 24.7}, "Zn": {"Vzz_1e21_V_per_m2": -2.87, "asymmetry": 0.45, "isotope": "67Zn", "quadrupole_coupling_size_MHz": 8.46, "highest_NQR_line_MHz": 2.45}, "Ga1": {"Vzz_1e21_V_per_m2": 5.12, "asymmetry": 0.75, "Vzz_axis": "at 75° to its shortest bond (to Ga)", "isotope": "69Ga", "quadrupole_coupling_size_MHz": 21.2, "highest_NQR_line_MHz": 11.5}, "Ga2": {"Vzz_1e21_V_per_m2": 2.26, "asymmetry": 0.53, "Vzz_axis": "at 56° to its shortest bond (to Zn)", "isotope": "69Ga", "quadrupole_coupling_size_MHz": 9.33, "highest_NQR_line_MHz": 4.87}}}, "structure": {"cell": {"a": 17.3, "b": 4.309, "c": 7.858, "beta": 105.71}, "sites": [["Ba", "4i", 0.2445, 0, 0.2008], ["Ba", "4i", 0.4237, 0, 0.6095], ["Zn", "4i", 0.4096, 0, 0.0373], ["Ga", "2a", 0, 0, 0], ["Ga", "4i", 0.0868, 0, 0.7705]], "relaxed_in": "r²SCAN", "starting_structure": "a calculated one from the Alexandria database"}, "ground_state": {"method": "r²SCAN", "program": "dft", "energy_above_hull_meV_per_atom": 85, "magnetic_order": "none"}, "notes_on_the_results": {"notes": ["By Löwdin's projections, Ga1's p orbital along the axis of Vzz holds 0.83 electrons, and the two across it 0.91 each on average; Ga2's p orbital along the axis of Vzz holds 0.76 electrons, and the two across it 0.83 each on average. These counts move charge from anions to cations, so they compare only between sites with like neighbours, and to about 0.03 electron. In our tests an imbalance of under 0.2 electron followed the gradient poorly.", "At Ba1, Ba2 and Zn, a coarser mesh of k-points may change the gradient by up to a quarter, or by 0.04 × 10²¹ V/m² where it is small."]}, "run_times": {"this_property": ["r²SCAN single point with electric field gradients, 2 runs (9 atoms): 28 s (756 k-points) and 72 s (1,440 k-points) on 16 vCPUs (Intel Xeon).", "r²SCAN single point (9 atoms, 405 k-points): 29 s on 16 vCPUs (Intel Xeon).", "Together these used 34 vCPU-minutes."]}}